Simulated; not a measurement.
{"formula": "KCu3S2", "space_group": "C2/m", "property": "the gap and the moments in HISS, a hybrid with two range separations", "method": {"name": "a middle-range hybrid, starting from the crystal as relaxed in r²SCAN", "program": "dft", "run_in": "HISS", "in_general": "HISS has exact exchange only at middle range (Lucero et al., 2012). Spin–orbit coupling and zero-point motion are left out. Allowing for those, in our tests it usually beat HSE06 in main-group semiconductors above 1.5 eV (tetrahedral ones mostly within 0.3), copper and silver halides, and wide-gap ionic crystals, though there it stays too narrow. Narrower gaps were too wide, and transition-metal oxides' by up to 3 eV. The DFT code gives the levels and the moments, and our own scripts find the band edges among them.", "caveats": ["The authors of HISS fitted its three parameters partly to the band gaps of a small set of solids, and this crystal may have been among them."]}, "notes": ["The DFT code calculated the crystal as relaxed in r²SCAN, with no atom moved, in HISS, which has exact exchange only at middle range, on PBE: at most 36%, where two electrons are 0.8 Å apart, and none where they meet or are far apart."], "values": {"band_gap_by_HISS_in_eV": 1.99, "excess_of_the_least_direct_gap_over_the_band_gap_by_HISS_in_eV": 0.1}, "structure": {"cell": {"a": 14.52, "b": 3.869, "c": 8.246, "beta": 113.04}, "sites": [["K", "4i", 0.1338, 0, 0.0434], ["Cu", "4i", 0.0649, 0, 0.4115], ["Cu", "4i", 0.31, 0, 0.5799], ["Cu", "4i", 0.4061, 0, 0.3614], ["S", "4i", 0.1935, 0, 0.691], ["S", "4i", 0.4774, 0, 0.7589]], "relaxed_in": "r²SCAN", "starting_structure": "a measured one from the Crystallography Open Database"}, "notes_on_the_results": {"notes": ["Band gap (HISS): 1.99 eV, indirect, from the zone-boundary point k = (1, 0, −0.5) to Γ. The least direct gap is 2.10 eV, at Γ. r²SCAN's own gap is 0.77 eV, and its least direct gap is 0.85 eV. Here k is in the reciprocal axes of the conventional cell."]}, "run_times": {"this_calculation": ["HISS single point with band energies (12 atoms, 80 k-points, bands at 3 k-points): 3.2 min on 16 vCPUs (AMD EPYC)."]}}